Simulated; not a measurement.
{"formula": "La5Zn2Sn5", "space_group": "C2/m", "property": "orbital make-up of the electronic states", "method": {"name": "r²SCAN, with Löwdin's projections of the states", "program": "our DFT code", "known_error": "In our tests on 61 crystals, our DFT code and VASP agreed within 0.05 eV on a centre and 1 point on a share nine times in ten, but another choice of orbitals often changes a share by 10 to 60% of itself, and typically moves a centre by 0.1 eV, or by 0.3 for an early metal's d and 0.7 for a metal's p."}, "notes": ["Our DFT code projects the states on free atoms' orbitals, made orthogonal by Löwdin's method, and our own script averages over energy, so counts and shares are approximate.", "A shell's centre is the mean energy of the middle 80% of its filled states, over all its element's atoms, and its marks are the means around their 10% and 90% points. Its count includes its share of the bonds, so a formally empty shell has one too.", "In our tests against measurement (in arXiv:1505.05245 and arXiv:2007.11150), r²SCAN put the d states of Zn and Cd 1.6 to 3.2 eV too high.", "Energies are from the Fermi level, and states are counted down to −12 eV, or −17 for La 5d, Zn 3d, Sn 5s and Sn 5p. A shell may have gaps between its marks, so its centre is a mean and needn't be a level. Weight in a distant band can pull a mark far out, and the centre too.", "Densities of states are of both spins, and are converged to about 5%, except beside narrow peaks and in dips. Those at the Fermi level are averaged over about 0.1 eV, so beside a steep edge they take in its tail.", "The rest of the states lies in shells that aren't named, such as most elements' outer s, or in no orbital, as between the atoms. Most metals' empty p shells aren't projected on, so their neighbours' counts and shares take in part of that weight.", "The d shell of La is wide enough to take in part of the neighbours' states, so its weight in the filled states and at the Fermi level can be too high.", "The f shell of La is empty in the free atom, so its count is mixed in from other states, and its weight in the filled states and at the Fermi level depends much on the projection.", "These states are calculated without spin–orbit coupling, which would split Sn 5p."], "values": {"filled_shells": {"La 5d": {"electrons_per_atom": 2.2, "centre_eV": -1.81, "lower_mark_eV": -6.3, "upper_mark_eV": -0.3}, "La 4f": {"electrons_per_atom": 0.1, "centre_eV": -1.25, "lower_mark_eV": -4.3, "upper_mark_eV": -0.2}, "Zn 3d": {"electrons_per_atom": 9.9, "centre_eV": -7.53, "lower_mark_eV": -7.9, "upper_mark_eV": -7.1}, "Sn 5s": {"electrons_per_atom": 1.4, "centre_eV": -7.2, "lower_mark_eV": -8.6, "upper_mark_eV": -4.3}, "Sn 5p": {"electrons_per_atom": 3.0, "centre_eV": -1.86, "lower_mark_eV": -4.4, "upper_mark_eV": -0.6}}, "states_at_the_fermi_level_per_eV_per_atom": 0.51, "mean_states_per_eV_per_atom_in_ranges_from_the_fermi_level": {"−1.5 to 0 eV": 0.74, "−0.3 to 0 eV": 0.56, "0 to 0.3 eV": 0.5, "0 to 1.5 eV": 0.72}, "shares_at_the_fermi_level_percent": {"La 5d": 67, "Sn 5p": 17, "La 4f": 5, "Sn 5s": 1, "the rest": 10}, "states_at_the_fermi_level_per_eV_per_atom_of_its_element": {"La 5d": 0.82, "La 4f": 0.065, "Zn 3d": 0.008, "Sn 5s": 0.008, "Sn 5p": 0.21}}, "structure": {"cell": {"a": 16.416, "b": 4.532, "c": 12.61, "beta": 131.34}, "sites": [["La", "2a", 0, 0, 0], ["La", "4i", 0.1012, 0, 0.4141], ["La", "4i", 0.1909, 0, 0.8154], ["Zn", "4i", 0.36, 0, 0.7493], ["Sn", "2d", 0, 0.5, 0.5], ["Sn", "4i", 0.2521, 0, 0.3244], ["Sn", "4i", 0.4326, 0, 0.1328]], "relaxed_in": "r²SCAN", "starting_structure": "a calculated one from the Alexandria database"}, "ground_state": {"method": "r²SCAN", "program": "our DFT code", "energy_above_hull_meV_per_atom": 67, "magnetic_order": "none"}, "notes_on_the_results": {"notes": ["Within 1.5 eV of the Fermi level the density of states, per eV and atom and averaged over about 0.1 eV, is highest (1.65) at the upper end of that range. Within 1.5 eV of the Fermi level it is lowest (0.45) at +0.35 eV."]}, "run_times": {"this_property": ["Our DFT code, r²SCAN single point with density of states (12 atoms, 8×8×8 k-mesh, 16×16×16 k-mesh for the density of states): 4.0 min on 16 vCPUs (AMD EPYC)."]}}